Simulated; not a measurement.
{"formula": "CuNb2Se4", "space_group": "P3m1", "property": "Bader charges", "method": {"name": "r²SCAN+rVV10, with Bader's analysis of the density", "program": "our DFT code", "known_error": "In our tests on over 100 crystals, our DFT code's and VASP's mean charges of an element differed by 0.01 e in the median, and by about 0.3 e at most, in perchlorates, where our DFT code's match a calculation with all the electrons."}, "notes": ["Sites are numbered by element in the order of the structure's list, and are given only where an element's atoms differ by 0.05 e or more.", "A Bader charge is not an oxidation state: in a salt it's usually smaller, and in an alloy it also counts how the atoms share the space.", "Our own script averages the atoms' charges, and gives any maximum of the density on a bond between two like atoms of a non-metal or metalloid to those atoms.", "Electrons between the atoms, as in an electride, count as an atom's unless the density has a maximum there."], "values": {"mean_charges_e": {"Cu": 0.42, "Nb": 1.43, "Se": -0.82}, "charges_of_unlike_sites_e": {"Nb1": 1.39, "Nb2": 1.47, "Se1": -0.77, "Se2": -0.85, "Se3": -0.91, "Se4": -0.75}, "mean_basin_volumes_Å3": {"Cu": 14.0, "Nb": 14.3, "Se": 24.8}}, "structure": {"cell": {"a": 3.511, "c": 13.301}, "sites": [["Cu", "1a", 0, 0, 0], ["Nb", "1a", 0, 0, 0.2233], ["Nb", "1b", "1/3", "2/3", 0.7034], ["Se", "1a", 0, 0, 0.5821], ["Se", "1a", 0, 0, 0.8271], ["Se", "1b", "1/3", "2/3", 0.097], ["Se", "1b", "1/3", "2/3", 0.3457]], "relaxed_in": "r²SCAN+rVV10", "starting_structure": "a calculated one from the Materials Project"}, "ground_state": {"method": "r²SCAN+rVV10", "program": "our DFT code", "energy_above_hull_meV_per_atom": 34, "magnetic_order": "none"}, "notes_on_the_results": {"notes": ["The remaining notes are on the crystal's structure and ground state.", "The crystal lies 34 meV per atom above another structure of this formula, one from our own calculations in space group Pmm2."]}, "run_times": {"this_property": ["Our DFT code, r²SCAN+rVV10 single point with Bader charges (7 atoms, 784 k-points): 34 s on 4 vCPUs (AMD EPYC)."]}}